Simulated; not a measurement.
{"formula": "Y(SeO3)F", "space_group": "P2_1/m", "property": "point defect", "of": {"defect": "interstitial H"}, "method": {"name": "DD-RSH-CAM supercell at one k-point, with the atoms held where r²SCAN left them after a search in PBEsol, and corrected for its size", "program": "VASP 6.6.1, with our DFT code for the band gap and the permittivities, and pydefect 0.10.1 for the correction", "known_error": "This sort of defect wasn't checked systematically, but donors' levels deeper than 0.1 eV were 0.4 eV from measured ones on average, and anion vacancies' 0.2 eV."}, "notes": ["Charges from +1 to −1 were calculated, in a supercell of 48 atoms whose images lie 9.6 Å apart. There, at one mean-value k-point, away from Γ, VASP relaxed eleven defect structures with PBEsol, and then, with r²SCAN, the best at each charge that the defect held. A relaxation stops, often at its first step in the second functional, once it is predicted to gain under 4 meV more in the first or 8 meV in the second, and that gain is counted. One that runs out of steps may have up to 50 meV left. The size correction (after Kumagai and Oba) uses a static permittivity of 4.9 to 10.1 by axis.", "VASP then ran DD-RSH-CAM on four of the defect's structures and on the perfect cell, with the atoms held. Those are the states that were stable in r²SCAN or might become so, and the hybrid hasn't tested any other charge. The valence-band top is the perfect cell's highest level, moved by r²SCAN's step from its k-point to the true top, and the gap of 7.7 eV is DD-RSH-CAM's by our DFT code. DD-RSH-CAM's share of exact exchange falls from 100% at short range to 36% at long range, which is the inverse of the crystal's electronic permittivity, and is half way between at 0.4 Å.", "Only its likeliest places were calculated, so a lower one may have been missed. Only the nearest neighbours are listed, so longer bonds may be left out.", "In our tests on nine oxides of Zn, Cd or main-group metals, DD-RSH-CAM's gap was always wider than the measured one, by 0.7 eV on average. So this gap may be too wide, and levels may lie nearer one edge or both than is given.", "The remaining notes are on the crystal's structure and ground state.", "A real form can lie above another if it is made at high pressure or temperature. DFT can also misrank two forms, as r²SCAN puts rutile above anatase, and hcp Co above bcc.", "The gap in r²SCAN is typically 20 to 30% too narrow, by our tests."], "caution": "Some of these results are doubtful; see the notes after them.", "values": {"host_band_gap_eV": 7.67, "stable_charges": [1, 0, -1], "transition_levels": [{"charges": "+1/0", "above_valence_band_eV": 4.11, "below_conduction_band_eV": 3.55}, {"charges": "0/-1", "above_valence_band_eV": 4.59, "below_conduction_band_eV": 3.08}]}, "structure": {"cell": {"a": 4.387, "b": 7.013, "c": 6.562, "beta": 95.62}, "sites": [["Y", "2e", 0.0397, 0.25, 0.1326], ["Se", "2e", 0.8175, 0.25, 0.6486], ["O", "2e", 0.0777, 0.25, 0.4796], ["O", "4f", 0.0564, 0.574, 0.1806], ["F", "2e", 0.5392, 0.25, 0.1412]], "relaxed_in": "r²SCAN", "starting_structure": "a calculated one from the Materials Project"}, "ground_state": {"method": "r²SCAN", "program": "our DFT code", "energy_above_hull_meV_per_atom": 11, "magnetic_order": "none"}, "notes_on_the_results": {"notes": ["As the Fermi level rises through the gap, the defect's charge goes from +1 to 0, then −1. (+1/0) lies 4.11 eV above the valence-band top and 3.55 eV below the conduction-band bottom. (0/−1) lies 4.59 eV above the valence-band top and 3.08 eV below the conduction-band bottom.", "Counting from the valence-band top, the study from r²SCAN's energies, in HSE06's gap of 5.5 eV, has (+1/0) at 2.71 eV; (0/−1) at 3.13 eV. That puts (+1/0) 2.78 eV and (0/−1) 2.37 eV below HSE06's conduction-band bottom.", "At a charge of +1, it has 1 O at 0.98 Å, and one O atom has moved 0.8 Å towards it. At a charge of 0, with one unpaired electron and 63% of the atoms' spin on one Se, it has 1 O at 0.97 Å, and one Se atom has moved 0.7 Å away from it. At a charge of −1, it has 1 O at 0.99 Å, and one Se atom has moved 1.0 Å away from it.", "At a charge of 0, DD-RSH-CAM leaves a force of 1.9 eV/Å, net of any in the perfect cell, on an atom, so that state might gain up to some tenths of an eV by relaxing.", "In r²SCAN the lowest state at a charge of −1 came from the proton's own structure, and lies 0.90 eV below the best from the other starting structures. From +1 to that state the H stays bonded to O, and one Se–O bond lengthens from 1.86 to 2.90 Å.", "The remaining notes are on the crystal's structure and ground state.", "Another structure of this formula, one from the Materials Project in space group P2_1/c, lies 7 meV per atom below the crystal."]}, "run_times": {"this_property": ["Our DFT code, r²SCAN DFPT permittivity and Born charges with their ground state (12 atoms, 48 k-points, further k-points of its own for the field's response): 23 s on 4 vCPUs (Intel Xeon).", "Our DFT code, RPA@r²SCAN dielectric matrix at one q-point with its ground state (12 atoms, 2 k-points, 838 empty bands, 150 eV screening cutoff): 14 s on 16 vCPUs (Intel Xeon).", "Our DFT code, DD-RSH-CAM single point (12 atoms, 24 k-points): 31 s on 16 vCPUs (Intel Xeon).", "Our DFT code, DD-RSH-CAM's screened stand-in single point with band energies (12 atoms, 24 k-points, bands at 3 k-points): 68 s on 16 vCPUs (Intel Xeon).", "Our DFT code, r²SCAN single point (12 atoms, 48 k-points): 6 s on 4 vCPUs (Intel Xeon 6975P-C).", "Our DFT code, HSE06 single point with band energies (12 atoms, 24 k-points, bands at 3 k-points): 42 s on 16 vCPUs (Intel Xeon).", "Our DFT code, r²SCAN single point with band energies (12 atoms, 84 k-points, bands at 4 k-points): 10 s on 4 vCPUs (Intel Xeon 6975P-C).", "Our DFT code, r²SCAN DFPT Γ-point phonons, permittivity and Born charges with their ground state (12 atoms, 48 k-points, further k-points of its own for the field's response): 40 s on 4 vCPUs (AMD EPYC 9R45).", "pydefect, finite-size charge corrections, 15 runs: 2 to 3 s each on 4 vCPUs, summing to 34 s.", "Its runs, timed or not, include those on the perfect crystal, and the semilocal search for the defect's structures."]}}